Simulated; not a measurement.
{"formula": "WMoS4", "space_group": "P-3m1", "property": "self-trapping of a carrier as a small polaron", "of": {"carrier": "hole"}, "method": {"name": "r²SCAN+rVV10 supercell at one k-point, searched from several distortions in PBEsol, with the carrier's self-interaction avoided by taking its energy from an orbital of the distorted, neutral cell and its forces from a run with a twentieth of it", "program": "VASP 6.6.1, with our DFT code for the permittivities", "known_error": "In 34 cases in oxides and halides, of which only three were free holes, it agreed with measurement on whether a carrier traps itself."}, "notes": ["Only a few of the crystal's bonds and sites were distorted, so a trap elsewhere isn't ruled out.", "The values leave out spin–orbit coupling."], "caution": "The crystal's structure or ground state is in some doubt; see the notes after the results.", "values": {"trapping_energy_eV": 0.0}, "structure": {"cell": {"a": 3.172, "c": 24.925}, "sites": [["W", "2d", "1/3", "2/3", 0.1253], ["Mo", "2d", "1/3", "2/3", 0.6247], ["S", "2d", "1/3", "2/3", 0.3128], ["S", "2d", "1/3", "2/3", 0.4377], ["S", "2d", "1/3", "2/3", 0.8121], ["S", "2d", "1/3", "2/3", 0.9374]], "relaxed_in": "r²SCAN+rVV10", "starting_structure": "a calculated one from the Alexandria database"}, "ground_state": {"method": "r²SCAN+rVV10", "program": "our DFT code", "energy_above_hull_meV_per_atom": 0, "magnetic_order": "none"}, "notes_on_the_results": {"notes": ["The supercell has 108 atoms, and its images lie 9.5 Å apart. In that cell, at one mean-value k-point, away from Γ, VASP relaxed eight starting distortions with PBEsol, in which none bound the hole, and then the likeliest of them with r²SCAN+rVV10. In r²SCAN+rVV10, at that k-point, the undistorted cell's highest filled orbital is 65% on W, 27% on S and 7% on Mo, counting only what lies within spheres about the atoms.", "No self-trapped hole was found. From the likeliest starting structure it spread too far to count as localised in both functionals, even when the forces that it exerts on the atoms were artificially increased. So the trapping energy is given as 0. A large polaron, wider than the cell, isn't ruled out.", "A starting distortion around a single atom was calculated for W, S and Mo. A lower state may have been missed, since the starting structures covered two of the four sites of S.", "The remaining notes are on the crystal's structure and ground state.", "The crystal's relaxation moved far from the starting structure.", "At its size, the gap in r²SCAN+rVV10 is typically 20 to 40% too narrow, by our tests, and can be under half the real one."]}, "run_times": {"this_property": ["Our DFT code, r²SCAN single point, 2 runs (12 atoms): 4 s (49 k-points) and 21 s (225 k-points) on 4 vCPUs.", "Our DFT code, r²SCAN single point with band energies (12 atoms, 144 k-points, bands at 122 k-points): 8 s on 16 vCPUs (AMD EPYC).", "Our DFT code, r²SCAN single point with band energies, 2 runs (12 atoms, 144 k-points): 6 s (bands at 21 k-points) and 20 s (bands at 17 k-points) on 4 vCPUs.", "Our DFT code, r²SCAN DFPT Γ-point phonons, permittivity and Born charges with their ground state (12 atoms, 144 k-points, further k-points of its own for the field's response): 44 s on 16 vCPUs (AMD EPYC)."]}}